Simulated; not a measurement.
{"formula": "Ag2TiF6", "space_group": "P4_2/mnm", "property": "point defect", "of": {"defect": "Ti on Ag's site"}, "method": {"name": "r²SCAN supercell at one k-point, searched from several starting structures in PBEsol, corrected for its size, and set against HSE06's band edges", "program": "VASP 6.6.1, with our DFT code for the band edges and the permittivity, and pydefect 0.10.1 for the correction"}, "notes": ["Charges from +3 to −1 were calculated, in a supercell of 72 atoms whose images lie 10.4 Å apart. There, at one mean-value k-point, away from Γ, VASP relaxed 19 defect structures with PBEsol, and then, with r²SCAN, the best at each charge that the defect held. A relaxation stops, often at its first step in the second functional, once it is predicted to gain under 4 meV more in the first or 8 meV in the second, and that gain is counted. One that runs out of steps may have up to 50 meV left. The size correction (after Kumagai and Oba) uses a static permittivity of 7.8 to 8.9 by axis.", "Each charge's spin was chosen at a k-point that splits degenerate levels, and in PBEsol unless another came close there, so a higher one may be the true one. Only the nearest neighbours are listed, so longer bonds may be left out.", "The remaining notes are on the crystal's structure and ground state.", "r²SCAN puts Cu's and Ag's filled d levels too high, so such a compound's gap is typically 1 to 2 eV too narrow, and can close."], "caution": "Some of these results are doubtful; see the notes after them.", "values": {"stable_charges": null, "transition_levels": null, "formation_energy_with_fermi_level_at_valence_band_top_eV": null, "formation_energy_with_fermi_level_in_mid_gap_eV": null}, "structure": {"cell": {"a": 5.188, "c": 10.321}, "sites": [["Ag", "4e", 0, 0, 0.3406], ["Ti", "2a", 0, 0, 0], ["F", "4f", 0.2548, 0.2548, 0], ["F", "8j", 0.3226, 0.3226, 0.3683]], "relaxed_in": "r²SCAN", "starting_structure": "a calculated one from the Alexandria database"}, "ground_state": {"method": "r²SCAN", "program": "our DFT code", "energy_above_hull_meV_per_atom": 11, "magnetic_order": "none"}, "notes_on_the_results": {"notes": ["The band edges are HSE06's, by our DFT code, 4.2 eV apart. Aligned by the mean electrostatic potential, HSE06's valence-band top lies 1.02 eV below r²SCAN's, and its conduction-band bottom 0.68 eV above r²SCAN's, whose gap is 2.52 eV with the supercell's settings. Unless it is said below, a deep level stays put while those edges move, so its depth changes by that edge's shift.", "The defect's levels aren't settled, since at a charge of 0 and −1 a run didn't finish or didn't settle.", "The study goes on without counting those runs of the defect, so none of the numbers below is settled. That leaves no calculated state at a charge of −1, though one there may be stable. It may lie far lower, so any formation energy below may be far too high, and any charge beyond those that were calculated is a guess. As the Fermi level rises through the gap, the defect's charge goes from +3 to +2, then +1, then 0. (+3/+2) lies 1.50 eV above the valence-band top and 2.73 eV below the conduction-band bottom. (+2/+1) lies 2.57 eV above the valence-band top and 1.65 eV below the conduction-band bottom. (+1/0) lies 3.14 eV above the valence-band top and 1.08 eV below the conduction-band bottom.", "At a charge of +3, it has 6 F at 1.88 to 1.95 Å, where Ag had 6 F at 2.38 to 2.52 Å, and 2 F atoms have moved 0.8 Å towards the defect's site. At a charge of +2, with one unpaired electron and 90% of the atoms' spin on one Ti, it has 6 F at 1.95 to 2.05 Å, where Ag had 6 F at 2.38 to 2.52 Å. At a charge of +1, with two unpaired electrons and 85% of the atoms' spin on two Ti, it has 6 F at 2.00 to 2.06 Å, where Ag had 6 F at 2.38 to 2.52 Å. At a charge of 0, with three unpaired electrons and 63% of the atoms' spin on two Ti, it has 6 F at 2.01 to 2.06 Å, where Ag had 6 F at 2.38 to 2.52 Å.", "Formation energy, not settled: 3.21 eV with the Fermi level in mid-gap (−2.51 eV at the valence-band top and 4.70 eV at the conduction-band bottom), under the conditions of growth that favour the defect most, with chemical potentials, counted from the elements at 0 K, of −7.88 eV for Ti and 0.00 eV for Ag, in equilibrium with elemental Ag and solid AgTiF₅ (structure by analogy). Under the conditions that favour it least, it costs 3.49 eV more. Where the energy is below zero, the defect would form until it had moved the Fermi level.", "At a charge of +1 the defect can capture a hole from the valence-band top, which frees 2.57 eV. Its luminescence isn't settled, since its levels aren't, so these numbers are only for information. The atoms then move, by 2.8 amu^½ Å in mass-weighted distance, and give 0.78 eV to phonons, so the emission peaks at 1.79 eV. Of that relaxation, 0.38 eV is the correction for the cell's size, mostly for the ions' polarisation beyond it. The motion and its forces are only those within the cell. By the forces that set off that motion, the phonons' mean energy is 53 meV, and so the Huang–Rhys factor is 15. That makes the band 0.48 eV wide at half its height in the cold, and 0.54 eV at 300 K. The two states' parabolas cross 1.0 eV up, which is the classical barrier to capture without light. Any error in HSE06's gap passes into these energies.", "At a charge of +3, 0 and −1 at least one starting structure didn't settle, or rearranged the whole cell, and is left out. Where Ti has a partly filled d or f shell, its levels are less sure, since r²SCAN misplaces such a shell.", "The remaining notes are on the crystal's structure and ground state.", "The crystal lies 11 meV per atom above another structure of this formula, one built by analogy with a form of Li₂HfF₆, in space group P-31m."], "on_the_method": {"known_error": "This sort of defect wasn't checked systematically, but donors' levels deeper than 0.1 eV were 0.4 eV from measured ones on average, and anion vacancies' 0.6 eV; formation energies were 0.5 eV off for Schottky and Frenkel pairs, nearly all in halides, and a like calculation of neutral oxygen vacancies was 0.8 eV off."}}, "run_times": {"this_property": ["Our DFT code, r²SCAN single point, 2 runs (18 atoms): 8 s (36 k-points) and 12 s (150 k-points) on 4 vCPUs (Intel Xeon).", "Our DFT code, HSE06 single point with band energies (18 atoms, 75 k-points, bands at 1 k-point): 80 s on 16 vCPUs (Intel Xeon).", "Our DFT code, r²SCAN single point with band energies (18 atoms, 64 k-points, bands at 4 k-points): 11 s on 4 vCPUs (Intel Xeon).", "Our DFT code, r²SCAN DFPT Γ-point phonons, permittivity and Born charges with their ground state (18 atoms, 64 k-points, further k-points of its own for the field's response): 52 s on 16 vCPUs (AMD EPYC).", "pydefect, finite-size charge corrections, 15 runs: 2 to 4 s each on 4 vCPUs (AMD EPYC), summing to 41 s.", "Its runs, timed or not, include those on the perfect crystal, and any on an element, but not those behind its hull of competing phases."]}}